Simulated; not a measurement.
{"formula": "AcCuSeS", "space_group": "P2_1/c", "property": "relaxed structure and formation energy", "method": {"name": "r²SCAN", "program": "dft", "known_error": "On compounds other than oxides and halides in our tests, it missed measured formation enthalpies by 0.06 eV per atom and volumes by 1.6% on average."}, "notes": ["A learned potential took the relaxation's first steps, and DFT finished it. No distortion of lower symmetry was looked for, except any that an order of spins or orbitals brings, so the crystal may be unstable against one.", "The values with spin–orbit coupling rest on a further run, with no atom moved. All the others leave it out.", "The hull is built from a list of measured and predicted phases of these elements, in the same method. Most of those were relaxed by a learned potential and then loosely by DFT, which in a few left the potential's cell as it was.", "In our tests the cohesive energies of 22 transition metals missed by 0.4 eV per atom on average, and a compound carries its elements' errors in proportion.", "The formation energy is relative to fcc Cu, fcc Ac, trigonal Se and orthorhombic S₈.", "Our list of phases has no other structure of this formula, so none was compared.", "Actinium has no stable isotope, so this crystal is radioactive.", "r²SCAN puts Cu's and Ag's filled d levels too high, so such a compound's gap is typically 0.6 to 1.1 eV too narrow, and can close."], "structure": {"cell": {"a": 6.681, "b": 7.726, "c": 7.308, "beta": 96.75}, "sites": [["Cu", "4e", 0.0676, 0.1628, 0.0441], ["Ac", "4e", 0.3274, 0.5459, 0.2088], ["Se", "4e", 0.1019, 0.6112, 0.7734], ["S", "4e", 0.3992, 0.2255, 1.0002]], "relaxed_in": "r²SCAN", "before_relaxation": {"source": "a guess, made by putting other elements into another crystal's structure, and relaxing or resizing it with learned potentials", "space_group": "P2_1/c", "cell": {"a": 6.649, "b": 7.712, "c": 7.348, "beta": 96.27}, "sites": [["Cu", "4e", 0.0689, 0.1633, 0.0489], ["Ac", "4e", 0.3356, 0.5489, 0.2136], ["Se", "4e", 0.1015, 0.608, 0.7661], ["S", "4e", 0.3965, 0.2307, 0.9988]]}}, "values": {"formation_energy_eV_per_atom": -1.639, "energy_above_hull_meV_per_atom": 0, "cohesive_energy_eV_per_atom": 4.86, "band_gap_eV": 1.24, "gap_is_direct": true, "least_direct_gap_eV": 1.24, "density_g_per_cm3": 7.12, "volume_Å3_per_atom": 23.41, "magnetic_order": "none", "formation_energy_with_spin_orbit_eV_per_atom": -1.634, "band_gap_with_spin_orbit_eV": 1.2, "least_direct_gap_with_spin_orbit_eV": 1.2, "dimensions_of_bonding": 3, "is_polar": false, "nearest_neighbours_Å": {"Cu–S": 2.33, "Cu–Se": 2.49, "Ac–S": 2.98}, "neighbours": {"Cu": "1 S at 2.33 Å, 3 Se (1 at 2.49, 1 at 2.54 and 1 at 2.69 Å), 1 Cu at 2.73 Å and 3 Ac (1 at 3.49, 1 at 3.55 and 1 at 3.57 Å) [CuSSe₃ tetrahedron, angles 103 to 117°]", "Ac": "4 S (2 at 2.98, 1 at 2.99 and 1 at 3.07 Å), 4 Se (3 at 3.11 to 3.39 and 1 at 3.99 Å), 4 Cu at 3.49 to 3.78 Å and 1 Ac at 4.10 Å [1 more Se at 4.58 Å]", "Se": "3 Cu (1 at 2.49, 1 at 2.54 and 1 at 2.69 Å) and 4 Ac (3 at 3.11 to 3.39 and 1 at 3.99 Å)", "S": "1 Cu at 2.33 Å and 4 Ac (2 at 2.98, 1 at 2.99 and 1 at 3.07 Å)"}, "lowest_mixture_of_other_formulas": [{"formula": "AcCuS2", "space_group": "Pnma", "share_of_atoms": 0.5, "formation_energy_eV_per_atom": -1.707, "structure_is_from": "our own calculations"}, {"formula": "Ac2CuSe4", "space_group": "P2_1/m", "share_of_atoms": 0.438, "formation_energy_eV_per_atom": -1.777, "structure_is_from": "OQMD"}, {"formula": "Cu", "share_of_atoms": 0.062}], "energy_above_that_mixture_meV_per_atom": -7}, "notes_on_the_results": {"notes": ["Through its 3 Se and 1 S, Cu shares edges with 1 Cu and 5 Ac, and corners with 4 Cu (Cu–Se–Cu 101 to 149°) and 6 Ac. Through its 4 Se and 4 S, Ac shares faces with 3 Ac, edges with 5 Cu and 4 Ac, and corners with 6 Cu and 6 Ac.", "The relaxed crystal is itself among the listed phases, one built by analogy with a form of LaCuTeS.", "No moments survive from a start with parallel spins.", "The band gap is direct, at Γ."]}, "run_times": {"relaxation_and_ground_state": ["The learned potential PET-MAD, first guess at the structure, which DFT may not use (16 atoms): 16 s on 4 vCPUs (AMD EPYC).", "r²SCAN single point, 2 runs (16 atoms): 26 s (3×3×3 k-mesh) and 95 s (24 k-points, spin-polarised) on 4 vCPUs (Intel Xeon).", "r²SCAN single point (16 atoms, 112 k-points): 35 s on 16 vCPUs (Intel Xeon).", "r²SCAN relaxation (16 atoms, 24 k-points, 8 steps): 67 s on 16 vCPUs (Intel Xeon).", "r²SCAN single point with band energies (16 atoms, 36 k-points, bands at 72 k-points): 31 s on 16 vCPUs (Intel Xeon).", "r²SCAN single point with band energies (16 atoms, 36 k-points, bands at 5 k-points): 43 s on 4 vCPUs (Intel Xeon).", "r²SCAN+SOC single point with band energies (16 atoms, 3×3×3 k-mesh, bands at 12 k-points): 3.9 min on 16 vCPUs (Intel Xeon).", "Together these used 1.8 vCPU-hours."]}}